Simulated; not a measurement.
{"formula": "VCu5Zn4", "space_group": "P4/mmm", "property": "relaxed structure and formation energy", "method": {"name": "r²SCAN", "program": "our DFT code", "known_error": "On magnetic metals in our tests, it missed measured formation enthalpies by 0.08 eV per atom and volumes by 2% on average. Its competing phases and elements may have used any of our builds. Put on one zero, their energies agreed within 0.13 meV per atom in nine of ten, but about one magnetic run in fifty ended in another state."}, "notes": ["DFT took every step of the relaxation. No distortion of lower symmetry was looked for, except any that an order of spins or orbitals brings, so the crystal may be unstable against one.", "In our tests the cohesive energies of 22 transition metals missed by 0.4 eV per atom on average, and a compound carries its elements' errors in proportion.", "The states at the Fermi level are averaged over about 0.1 eV.", "A label such as Cu1 counts that element's sites, in the structure's order.", "The formation energy is relative to bcc V, fcc Cu and hcp Zn.", "Our list of phases has no other structure of this formula, so none was compared.", "r²SCAN can give a metal moments that are too large, or that the real one lacks, and can choose the wrong order."], "caution": "Some of these results are doubtful; see the notes after them.", "structure": {"cell": {"a": 2.762, "c": 16.461}, "sites": [["V", "1a", 0, 0, 0], ["Cu", "1d", 0.5, 0.5, 0.5], ["Cu", "2h", 0.5, 0.5, 0.1066], ["Cu", "2h", 0.5, 0.5, 0.3032], ["Zn", "2g", 0, 0, 0.2037], ["Zn", "2g", 0, 0, 0.4019]], "relaxed_in": "r²SCAN", "before_relaxation": {"source": "a calculated one from the Alexandria database", "space_group": "P4/mmm", "cell": {"a": 2.822, "c": 16.321}, "sites": [["V", "1a", 0, 0, 0], ["Cu", "1d", 0.5, 0.5, 0.5], ["Cu", "2h", 0.5, 0.5, 0.1028], ["Cu", "2h", 0.5, 0.5, 0.3007], ["Zn", "2g", 0, 0, 0.1998], ["Zn", "2g", 0, 0, 0.4011]]}}, "values": {"formation_energy_eV_per_atom": -0.067, "energy_above_hull_meV_per_atom": 32, "cohesive_energy_eV_per_atom": 3.07, "band_gap_eV": 0.0, "states_at_fermi_level_per_eV_per_atom": 0.28, "unenhanced_sommerfeld_coefficient_mJ_per_K2_per_mol_of_atoms": 0.65, "density_g_per_cm3": 8.34, "volume_Å3_per_atom": 12.55, "magnetic_order": "antiferromagnetic", "kind_of_order_is_decided_in_this_method": true, "net_moment_μB_per_formula_unit": 0.0, "dimensions_of_bonding": 3, "is_polar": false, "nearest_neighbours_Å": {"Cu–Zn": 2.52, "V–Cu": 2.63}, "neighbours": {"V": "8 Cu at 2.63 Å and 4 V at 2.76 Å [cuboctahedron]", "Cu1": "8 Zn at 2.53 Å and 4 Cu at 2.76 Å [cuboctahedron]", "Cu2": "4 Zn at 2.52 Å, 4 V at 2.63 Å and 4 Cu at 2.76 Å [cuboctahedron]", "Cu3": "8 Zn (4 at 2.54 and 4 at 2.55 Å) and 4 Cu at 2.76 Å [cuboctahedron]", "Zn1": "8 Cu (4 at 2.52 and 4 at 2.55 Å) and 4 Zn at 2.76 Å [cuboctahedron]", "Zn2": "8 Cu (4 at 2.53 and 4 at 2.54 Å) and 4 Zn at 2.76 Å [cuboctahedron]"}, "shortest_distances_of_other_pairs_Å": {"V–Zn": 3.35}, "lowest_mixture_of_other_formulas": [{"formula": "Cu3Zn", "space_group": "I4/mmm", "share_of_atoms": 0.579, "formation_energy_eV_per_atom": -0.076, "structure_is_by_analogy": true}, {"formula": "V2Zn3", "space_group": "I4/mmm", "share_of_atoms": 0.25, "formation_energy_eV_per_atom": -0.134, "structure_is_from": "Alexandria"}, {"formula": "Cu5Zn8", "space_group": "I-43m", "share_of_atoms": 0.171, "formation_energy_eV_per_atom": -0.126, "structure_is_from": "the Materials Project"}], "energy_above_that_mixture_meV_per_atom": 32}, "repeats": [{"of": "relaxation and ground state", "report": ["VASP relaxed VCu₅Zn₄ again in r²SCAN, from our DFT code's structure but with its own starting spins, with VASP's own PAW files and energies of the elements. Our DFT code's values are in brackets.", "It has space group P4/mmm, with a = 2.650 Å (2.762 Å), c = 17.812 Å (16.461 Å), and no atom shifted by more than 0.032 Å within the cell.", "Formation energy: −0.069 eV per atom (−0.067).", "Volume: 12.51 Å³ per atom (12.55).", "Gap: 0.00 eV (0.00).", "Net moment: 0.00 μB per formula unit (0.00).", "Largest site moment: 1.44 μB (1.72).", "Magnetism: antiferromagnetic, with no net moment. Spins are opposed in all of the V–V pairs at 2.65 Å and in none at 3.75 Å. The spins form alternating (110) layers, 1.9 Å apart. The moments within atomic spheres, whose radii are about 0.4 of each atom's shortest bond and so grow with it, are V ±1.44 μB.", "This is the lowest state found from 19 collinear starts. On one structure close to the final one, rougher runs with fewer k-points give the states these energies in meV per V, by the share of V–V pairs that are opposed: this order (all at 2.65 Å and none at 17.81 Å), −158; all at 2.65 Å and all at 17.81 Å, −149; half at 2.65 Å and all at 17.81 Å, −123; none at 2.65 Å and all at 17.81 Å, −6.0; parallel, 0. With each relaxed and with the full k-points, this state lies 108 meV per V below the state without moments."], "run_times": {"this_calculation": ["The learned potential PET-OMat, finite-difference Hessian to precondition DFT's relaxation, 9 runs: from 9 s to 14 s (both of those: 10 atoms) on 4 vCPUs, summing to 1.7 min."]}}], "notes_on_the_results": {"notes": ["The hull is built from a list of measured and predicted phases of these elements, in the same method. Most of those were relaxed by a learned potential and then loosely by DFT, which in a few left the potential's cell as it was. Where a further search of such a phase's structure and magnetic order ended lower and lowers the hull, that result counts.", "Started from a learned potential's guess instead, DFT relaxes the crystal into another form, which isn't clearly lower."]}, "run_times": {"relaxation_and_ground_state": ["The learned potential PET-OMat, first guess at the structure, which DFT may not use (10 atoms): 11 s on 4 vCPUs (AMD EPYC).", "Our DFT code, r²SCAN single point, 14 runs (10 atoms): from 14 s (64 k-points, spin-polarised) to 46 s (676 k-points, spin-polarised) on 4 vCPUs (Intel Xeon), summing to 6.2 min.", "Our DFT code, r²SCAN single point, 14 runs (spin-polarised): from 10 s (20 atoms, 256 k-points, light settings) to 57 s (40 atoms, 128 k-points, light settings) on 16 vCPUs, summing to 5.4 min.", "Our DFT code, r²SCAN relaxation, 11 runs: from 9 s (10 atoms, 676 k-points, 4 steps) to 67 s (20 atoms, 400 k-points, spin-polarised, 4 steps) on 16 vCPUs, summing to 4.5 min.", "Our DFT code, r²SCAN relaxation (10 atoms, 128 k-points, spin-polarised, 5 steps): 35 s on 4 vCPUs (Intel Xeon).", "Our DFT code, r²SCAN relaxation, 2 runs (20 atoms, spin-polarised): 12 min (324 k-points, 6 steps) and 46 min (196 k-points, 8 steps) on 16 vCPUs (Intel Xeon).", "Our DFT code, r²SCAN single point, 2 runs (20 atoms, spin-polarised): 3.0 min (324 k-points) and 6.8 min (507 k-points) on 16 vCPUs.", "Our DFT code, r²SCAN single point with band energies (20 atoms, 324 k-points, bands at 111 k-points, spin-polarised): 33 s on 16 vCPUs (AMD EPYC).", "Together these used 21 vCPU-hours."]}}